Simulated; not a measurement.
{"material": "amorphous SiO₂/largely crystalline HfO₂ with an oxide layer of 75% Sr and 25% Ho", "family": "dipole layers between amorphous silica and largely crystalline hafnia", "design": {"dopant": "Sr", "codopant": "Ho", "share": 25}, "added_cations_1e14_per_cm2": {"Ho": 1.81, "Sr": 5.44}, "method": "Learned potentials made this structure. NEP89 quenched the two films, and PET-MAD relaxed them, and then, with every mass set to 25 u, melted the middle of the stack at 5000 K, held it at 3200 K for 4.5 ps, cooled it to 1400 K in 9 ps and then to 100 K, and relaxed it. r²SCAN in our DFT code at 500 eV (PAW, Γ point, dipole correction) then relaxed it for up to 12 steps, towards 0.12 eV/Å. Atoms tagged 0 stayed where the potentials put them, and those tagged 2 moved as one body. The undoped stacks' and crystalline oxides' values were calculated beforehand in our DFT code, with the same PAW files. A threshold shift is the vacuum step of a blank, which is the same stack with a layer of HfO₂, less this stack's. The learned potential is poor for open 4f shells, so it melted Y in place of Ho, and only the DFT relaxation tells the two apart. There Ho is trivalent, with its 4f electrons held in the core, so their levels are left out of the gap.", "check_against_measurements": "This method missed its check: for six elements, differences between mean shifts were 0.32 V off, where 0.25 was allowed and predicting no change gives 0.44. That supports a large change's direction, and not its size. The other quantities are unchecked. No measured shift was compared for Ho. Measured with Sr alone, in other stacks: the most negative of five caps of unknown dose (Kirsch et al., Applied Physics Letters, 2008), whose shifts were 0.25 to 0.6 V in size (Sivasubramani et al., VLSI Symposium 2007).", "limits": "There is no silicon channel, gate metal or fixed charge, and the layer was put at the interface by hand. The potentials have no explicit long-range electrostatics. PET-MAD's energies favour large dipoles more than r²SCAN's do, so it probably exaggerates differences between layers. The slab's free faces can set its gap. The melt's height is fixed by an assumed volume for each oxide, which the added thickness mostly repeats.", "note": "This is one small glass. Its step scatters from glass to glass by 0.6 to 1.2 V, depending on the layer, so only the mean of many is a prediction. A state's shares are as our DFT code divides it among the atoms, and another division would give other shares.", "caution": "Some of these results are doubtful; see the notes after them.", "zero_of_the_shifts": "The blank only adds HfO₂ to HfO₂, which should shift nothing, yet its vacuum step lies 0.26 ± 0.05 V from that of the stack with no layer, for an unknown cause. So the zero of these shifts is unsure by about that much, and those from the blank were mostly more negative than the measured ones.", "threshold_shift_of_all_cells_V": {"mean": -0.954, "standard_error": 0.081, "cells": 128, "mean_from_the_stack_with_no_layer": -0.689}, "r2SCAN": {"vacuum_step_hafnia_less_silica_eV": -0.769, "slab_gap_eV": 3.691, "highest_filled_state_shares": {"O": 0.95, "Si": 0.0, "Hf": 0.04, "Ho": 0.0, "Sr": 0.01}, "lowest_empty_state_shares": {"O": 0.42, "Si": 0.0, "Hf": 0.58, "Ho": 0.0, "Sr": 0.0}, "threshold_shift_V": -0.82, "largest_force_left_eV_per_angstrom": 0.604, "dopants": {"Ho": {"effective_coordination_number": 4.63, "oxygen_bond_angstrom": 2.173, "share_of_its_oxygens_on_Si": 0.62, "share_of_its_oxygens_on_Hf": 0.25}, "Sr": {"effective_coordination_number": 4.74, "oxygen_bond_angstrom": 2.501, "share_of_its_oxygens_on_Si": 0.35, "share_of_its_oxygens_on_Hf": 0.65}}, "Si_O_Si_bridges": 44, "oxygens_on_one_Si": 8, "O_O_bonds": 0}, "structure_from_the_learned_potentials": {"cell_angstrom": [10.5, 10.5, 29.0], "elements": "O Si O O Si O O O O O O O Si Si O O Si Si O O Si O O O O O O Si Si O Si Si O Si Si Si O Si O O O Si Si O O O O O Si Si O O Si Si O O O O O O Si O O O O Si O O O O Si O O O O Hf O O Hf O O O O O O O Hf O O O O O O Hf O O O O Hf O O O Hf Hf O O Hf Hf O O O O O O O O Hf O Hf O Hf Hf O Hf O Hf O Hf O Hf Hf O Hf O O Hf O Hf Hf O O Hf O Hf Ho O Sr O O O Sr O Sr O Sr Sr O O O Sr Ho", "tags": "11101010001001110000010010011111101100010101111100010010000101001011001012222211221111222121212211221211112221111112122212222121211121212221121111111111111111111", "positions_angstrom": [[2.166, 3.856, 10.133], [2.122, 8.672, 12.237], [0.147, 1.814, 10.344], [10.174, 3.996, 5.206], [5.508, 1.803, 11.6], [6.128, 1.006, 5.683], [5.462, 1.474, 10.016], [4.032, 7.667, 8.307], [0.287, 7.834, 7.521], [8.171, 8.088, 7.871], [4.033, 1.564, 12.287], [9.475, 1.37, 5.597], [5.433, 10.312, 6.578], [3.067, 5.03, 9.364], [9.975, 8.476, 9.815], [9.18, 10.271, 11.504], [9.619, 8.668, 8.271], [2.504, 10.096, 6.839], [2.319, 4.42, 5.584], [2.261, 8.677, 6.037], [0.765, 8.012, 5.977], [6.948, 7.269, 9.864], [1.303, 0.606, 6.466], [10.314, 9.224, 5.366], [6.672, 5.778, 11.846], [5.412, 8.695, 6.26], [7.575, 3.194, 5.507], [0.698, 3.346, 10.598], [3.552, 0.532, 13.492], [5.757, 3.396, 11.731], [7.033, 7.303, 11.46], [9.159, 1.292, 10.897], [10.132, 4.276, 9.835], [4.936, 7.294, 7.003], [5.287, 4.922, 11.68], [9.888, 3.162, 13.231], [6.409, 2.52, 7.81], [6.594, 1.3, 8.871], [6.242, 6.45, 7.45], [4.416, 5.195, 10.296], [8.523, 5.543, 8.429], [9.688, 8.744, 11.369], [10.264, 0.127, 6.25], [8.047, 1.33, 9.682], [9.008, 2.206, 12.232], [2.761, 7.591, 13.183], [6.054, 8.325, 12.186], [2.988, 1.508, 14.645], [9.132, 2.937, 5.914], [0.816, 5.0, 5.838], [6.099, 10.469, 8.061], [2.253, 6.491, 9.312], [6.217, 2.586, 6.185], [9.75, 4.507, 8.303], [8.921, 4.261, 13.828], [9.269, 3.171, 7.518], [0.504, 5.069, 7.436], [4.152, 6.164, 6.126], [0.719, 6.55, 5.273], [4.722, 10.077, 14.115], [3.755, 4.588, 6.357], [0.645, 3.651, 12.219], [2.544, 9.824, 8.431], [3.454, 4.271, 7.92], [0.497, 8.453, 12.229], [7.463, 6.754, 8.443], [4.446, 5.303, 12.994], [6.606, 0.977, 12.366], [3.888, 0.28, 6.437], [4.923, 3.544, 5.858], [2.763, 8.168, 9.159], [9.679, 10.195, 7.713], [9.145, 0.728, 20.178], [2.556, 2.424, 21.774], [10.33, 2.415, 21.969], [3.96, 7.665, 22.264], [2.588, 0.666, 23.725], [7.84, 0.667, 23.726], [6.632, 2.361, 19.606], [4.088, 7.661, 20.212], [10.324, 5.912, 21.974], [7.834, 4.166, 23.74], [9.587, 4.132, 16.605], [4.12, 4.279, 20.154], [8.293, 8.9, 17.668], [10.435, 5.66, 18.396], [9.207, 4.162, 22.265], [2.584, 4.164, 23.735], [0.149, 0.66, 23.784], [1.908, 4.731, 15.638], [2.547, 5.909, 21.777], [8.066, 6.364, 17.395], [7.797, 5.91, 21.779], [0.901, 5.516, 20.113], [7.806, 2.426, 21.779], [10.33, 9.41, 21.966], [7.053, 7.821, 14.962], [6.857, 4.528, 19.531], [1.298, 2.414, 23.357], [7.836, 7.663, 23.73], [1.493, 3.726, 19.551], [5.395, 7.67, 23.794], [6.347, 7.741, 16.879], [9.931, 7.615, 18.105], [1.486, 1.032, 19.779], [9.582, 4.108, 20.147], [3.96, 4.166, 22.264], [6.548, 2.418, 23.362], [5.076, 9.414, 21.973], [3.945, 0.607, 20.191], [5.61, 9.482, 17.544], [9.175, 7.719, 20.163], [6.526, 7.979, 19.594], [0.049, 9.504, 18.673], [4.561, 7.6, 15.848], [0.145, 7.663, 23.789], [3.191, 2.493, 19.374], [5.4, 0.666, 23.787], [9.212, 7.661, 22.262], [5.393, 4.166, 23.793], [4.964, 9.414, 19.421], [3.966, 0.668, 22.261], [2.584, 7.663, 23.732], [6.544, 5.915, 23.365], [5.081, 2.419, 21.972], [8.611, 4.67, 18.338], [5.073, 5.918, 21.978], [8.143, 9.431, 19.6], [2.554, 9.413, 21.776], [5.528, 6.057, 19.734], [0.912, 3.207, 16.314], [2.536, 2.46, 17.476], [1.296, 9.41, 23.357], [5.076, 2.281, 18.463], [7.806, 9.413, 21.777], [10.396, 2.112, 19.414], [0.142, 4.162, 23.791], [9.217, 0.662, 22.259], [6.546, 9.415, 23.359], [1.394, 7.356, 19.412], [6.579, 0.285, 19.747], [1.292, 5.91, 23.361], [10.427, 1.763, 17.5], [1.749, 9.471, 19.688], [4.786, 7.395, 13.807], [3.089, 9.441, 18.306], [10.056, 10.216, 16.231], [0.158, 2.447, 14.516], [0.249, 7.772, 16.337], [2.693, 8.627, 10.694], [7.984, 2.615, 15.629], [8.114, 0.405, 15.126], [2.777, 3.726, 13.582], [8.555, 7.732, 11.962], [9.194, 6.328, 14.977], [4.031, 0.593, 16.617], [2.344, 10.171, 12.819], [5.179, 6.271, 17.879], [8.035, 2.642, 18.266], [2.678, 6.778, 16.935], [6.96, 9.881, 13.72]]}, "structure_after_r2SCAN": {"cell_angstrom": [10.5, 10.5, 29.0], "elements": "O Si O O Si O O O O O O O Si Si O O Si Si O O Si O O O O O O Si Si O Si Si O Si Si Si O Si O O O Si Si O O O O O Si Si O O Si Si O O O O O O Si O O O O Si O O O O Si O O O O Hf O O Hf O O O O O O O Hf O O O O O O Hf O O O O Hf O O O Hf Hf O O Hf Hf O O O O O O O O Hf O Hf O Hf Hf O Hf O Hf O Hf O Hf Hf O Hf O O Hf O Hf Hf O O Hf O Hf Ho O Sr O O O Sr O Sr O Sr Sr O O O Sr Ho", "tags": "11101010001001110000010010011111101100010101111100010010000101001011001012222211221111222121212211221211112221111112122212222121211121212221121111111111111111111", "positions_angstrom": [[2.15, 3.826, 10.055], [1.836, 8.704, 12.172], [0.152, 1.798, 10.335], [10.174, 3.996, 5.206], [5.329, 1.777, 11.576], [6.128, 1.006, 5.683], [5.475, 1.474, 10.009], [4.032, 7.667, 8.307], [0.287, 7.834, 7.521], [8.171, 8.088, 7.871], [3.833, 1.441, 12.041], [9.475, 1.37, 5.597], [5.433, 10.312, 6.578], [3.016, 5.029, 9.329], [9.813, 8.43, 9.835], [9.07, 10.323, 11.436], [9.619, 8.668, 8.271], [2.504, 10.096, 6.839], [2.319, 4.42, 5.584], [2.261, 8.677, 6.037], [0.765, 8.012, 5.977], [6.879, 7.118, 9.88], [1.303, 0.606, 6.466], [10.314, 9.224, 5.366], [6.272, 5.914, 12.051], [5.412, 8.695, 6.26], [7.575, 3.194, 5.507], [0.72, 3.325, 10.577], [3.244, 0.61, 13.322], [5.672, 3.377, 11.78], [6.74, 7.361, 11.447], [9.146, 1.319, 10.835], [10.129, 4.252, 9.834], [4.936, 7.294, 7.003], [5.036, 4.851, 11.713], [9.776, 3.346, 13.05], [6.409, 2.52, 7.81], [6.594, 1.3, 8.871], [6.242, 6.45, 7.45], [4.349, 5.194, 10.274], [8.523, 5.543, 8.429], [9.446, 8.76, 11.369], [10.264, 0.127, 6.25], [8.054, 1.366, 9.621], [8.904, 2.278, 12.135], [2.452, 7.593, 13.088], [5.694, 8.407, 12.013], [2.778, 1.696, 14.401], [9.132, 2.937, 5.914], [0.816, 5.0, 5.838], [6.099, 10.469, 8.061], [2.23, 6.489, 9.252], [6.217, 2.586, 6.185], [9.75, 4.507, 8.303], [8.793, 4.536, 13.323], [9.269, 3.171, 7.518], [0.504, 5.069, 7.436], [4.152, 6.164, 6.126], [0.719, 6.55, 5.273], [4.275, 10.084, 14.076], [3.755, 4.588, 6.357], [0.667, 3.625, 12.196], [2.544, 9.824, 8.431], [3.454, 4.271, 7.92], [0.228, 8.43, 12.23], [7.463, 6.754, 8.443], [4.056, 5.091, 12.956], [6.358, 1.037, 12.508], [3.888, 0.28, 6.437], [4.923, 3.544, 5.858], [2.727, 8.171, 9.133], [9.679, 10.195, 7.713], [7.945, 0.501, 20.097], [1.31, 2.206, 21.652], [9.085, 2.198, 21.846], [2.715, 7.448, 22.142], [1.343, 0.449, 23.603], [6.594, 0.45, 23.603], [5.49, 2.12, 19.548], [2.851, 7.484, 20.076], [9.078, 5.694, 21.851], [6.588, 3.949, 23.617], [8.209, 3.935, 16.21], [2.95, 4.066, 20.043], [7.131, 8.689, 17.571], [9.281, 5.342, 18.136], [7.962, 3.945, 22.142], [1.339, 3.946, 23.612], [-1.096, 0.443, 23.661], [0.813, 4.929, 15.891], [1.302, 5.692, 21.654], [6.946, 6.16, 17.283], [6.552, 5.692, 21.656], [-0.344, 5.328, 19.961], [6.561, 2.208, 21.656], [9.085, 9.193, 21.843], [6.267, 7.749, 14.898], [5.686, 4.301, 19.296], [0.052, 2.197, 23.234], [6.591, 7.446, 23.607], [0.322, 3.55, 19.438], [4.15, 7.452, 23.672], [5.336, 7.484, 16.807], [8.792, 7.394, 17.988], [0.278, 0.862, 19.61], [8.378, 3.973, 20.019], [2.715, 3.949, 22.141], [5.303, 2.2, 23.239], [3.831, 9.197, 21.85], [2.692, 0.333, 20.054], [4.35, 9.147, 17.367], [7.999, 7.449, 20.036], [5.347, 7.771, 19.481], [-1.178, 9.304, 18.652], [3.818, 7.018, 15.556], [-1.1, 7.446, 23.666], [1.986, 2.288, 19.229], [4.154, 0.449, 23.664], [7.966, 7.444, 22.139], [4.148, 3.949, 23.67], [3.787, 9.179, 19.278], [2.72, 0.451, 22.138], [1.339, 7.445, 23.609], [5.298, 5.698, 23.242], [3.836, 2.201, 21.849], [7.437, 4.366, 18.071], [3.828, 5.7, 21.855], [6.995, 9.206, 19.495], [1.309, 9.196, 21.653], [4.368, 5.796, 19.651], [-0.212, 3.362, 16.398], [1.467, 2.369, 17.277], [0.051, 9.193, 23.234], [3.91, 2.055, 18.412], [6.561, 9.196, 21.654], [9.14, 1.983, 19.395], [-1.103, 3.944, 23.668], [7.972, 0.445, 22.136], [5.301, 9.197, 23.236], [0.159, 7.15, 19.244], [5.387, 0.037, 19.58], [0.047, 5.693, 23.238], [9.387, 1.868, 17.493], [0.592, 9.327, 19.57], [4.434, 7.191, 13.617], [1.839, 9.283, 18.095], [9.276, 10.222, 16.352], [-0.296, 2.646, 14.479], [-0.803, 7.713, 16.29], [2.457, 8.626, 10.646], [7.26, 2.573, 14.301], [7.592, 0.377, 14.985], [2.301, 4.034, 14.177], [8.226, 7.86, 12.0], [8.358, 6.232, 14.889], [3.193, 0.624, 16.508], [2.016, 10.229, 12.706], [4.008, 6.122, 17.829], [7.016, 2.328, 18.363], [1.778, 6.955, 16.884], [6.395, 9.75, 13.767]]}, "notes_on_the_results": {"known_limit": "Where our DFT code holds a lanthanide's 4f shell in the core, it uses pslibrary's PAW files with an added f projector. That projector was set by agreement with VASP, so a repeat in VASP isn't wholly independent. "}, "run_times": ["melt and quench of 2 cells with the learned potential PET-MAD, 64 runs (161 atoms): 2,515 to 6,656 s each on 4 vCPUs (AMD EPYC, Intel Xeon).", "r²SCAN relaxation in our DFT code, 128 runs (161 atoms): 128 to 1,848 s each on 16 vCPUs (AMD EPYC, Intel Xeon).", "HSE06 single point in our DFT code, 4 runs (161 atoms): 502 to 836 s each on 16 vCPUs (AMD EPYC, Intel Xeon)."]}